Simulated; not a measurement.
{"formula": "ScTiZn2", "space_group": "P4/mmm", "property": "electric field gradients and quadrupole couplings", "method": {"name": "r²SCAN", "program": "dft", "known_error": "In our tests on 74 crystals, none a known magnet or with a U, 83 quadrupole couplings lay typically 10% from the measured ones, but small ones can be far off, and in four salts with nearly degenerate d orbitals Fe's Mössbauer splittings were mostly 1.6 to 3 times too large."}, "notes": ["The gradients are for atoms at rest. Vzz is the tensor's principal value of largest size. A coupling is the size of eQVzz/h, for the isotope's tabulated quadrupole moment Q (Stone, IAEA, INDC(NDS)-0833, 2021).", "The gradients are those of the magnetic state, whose order, uneven filling of the orbitals or slight distortion can give a site a gradient or an asymmetry that the structure's symmetry forbids. Where it makes a site's atoms differ, the largest is given. An NQR line leaves out the hyperfine field of that order, which would split it.", "The remaining notes are on the crystal's structure and ground state.", "r²SCAN can give a metal moments that are too large, or that the real one lacks, and can choose the wrong order."], "caution": "Some of these results are doubtful; see the notes after them.", "structure": {"cell": {"a": 4.552, "c": 3.268}, "sites": [["Sc", "1a", 0, 0, 0], ["Ti", "1c", 0.5, 0.5, 0], ["Zn", "2e", 0, 0.5, 0.5]], "relaxed_in": "r²SCAN", "starting_structure": "a calculated one from the Alexandria database"}, "values": {"sites": {"Sc": {"Vzz_1e21_V_per_m2": 0.52, "asymmetry": 0.0, "Vzz_axis": "along c", "isotope": "45Sc", "quadrupole_coupling_size_MHz": 2.76, "highest_NQR_line_MHz": 0.592}, "Ti": {"Vzz_1e21_V_per_m2": 1.7, "asymmetry": 0.0, "isotope": "49Ti", "quadrupole_coupling_size_MHz": 10.1, "highest_NQR_line_MHz": 2.17}, "Zn": {"Vzz_1e21_V_per_m2": -1.21, "asymmetry": 0.31, "isotope": "67Zn", "quadrupole_coupling_size_MHz": 3.56, "highest_NQR_line_MHz": 1.05}}}, "ground_state": {"method": "r²SCAN", "program": "dft", "energy_above_hull_meV_per_atom": 32, "magnetic_order": "antiferromagnetic"}, "notes_on_the_results": {"notes": ["At Ti and Zn, a coarser mesh of k-points may change the gradient by up to a quarter, or by 0.04 × 10²¹ V/m² where it is small."]}, "run_times": {"this_property": ["r²SCAN single point with electric field gradients, 2 runs (8 atoms, spin-polarised): 29 s (1,300 k-points) and 34 s (2,754 k-points) on 16 vCPUs (Intel Xeon)."]}}